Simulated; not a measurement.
{"formula": "Na2SnGeCl6", "space_group": "R3", "property": "band gap", "method": {"name": "HSE06, without phonons or spin–orbit coupling, but for the values that name the coupling", "program": "dft"}, "notes": ["HSE06's band edges were sought on its k-mesh, at points where the ground state's bands lie at or near their edges, and where its own levels pointed to a narrower gap. So a place that symmetry doesn't fix is usually taken from those bands, and is only rough.", "The change that spin–orbit coupling makes to the gap is from HSE06 made self-consistent with it.", "If this is a halide perovskite, its gap with the coupling is far too narrow: in our tests by 0.5 eV with germanium, and in static cubic cells by 1.1 to 2.1 with tin and 1.5 with lead.", "Coordinates of k are in the reciprocal axes of the conventional cell."], "values": {"band_gap_eV": 4.36, "gap_type": "indirect", "valence_top_at": "Γ", "conduction_bottom_at": "near k = (0.32, −0.29, 0.5)", "least_direct_gap_eV": 4.44, "least_direct_gap_at": "Γ", "band_gap_with_spin_orbit_eV": 4.29, "gap_type_with_spin_orbit": "direct, or nearly so", "least_direct_gap_with_spin_orbit_eV": 4.29}, "structure": {"cell": {"a": 7.209, "c": 18.879}, "sites": [["Na", "3a", 0, 0, 0], ["Na", "3a", 0, 0, 0.4902], ["Sn", "3a", 0, 0, 0.1873], ["Ge", "3a", 0, 0, 0.6745], ["Cl", "9b", 0.0216, 0.293, 0.1026], ["Cl", "9b", 0.0497, 0.7563, 0.6007]], "relaxed_in": "r²SCAN+rVV10", "starting_structure": "a calculated one from the Alexandria database"}, "ground_state": {"method": "r²SCAN+rVV10", "program": "dft", "energy_above_hull_meV_per_atom": 31, "band_gap_eV": 3.79, "band_gap_with_spin_orbit_eV": 3.72, "magnetic_order": "none"}, "notes_on_the_results": {"on_the_method": {"known_error": "In our tests on ten ionic halides to which it gave 4 to 6 eV, HSE06 was 1.1 to 2.6 eV narrower than the measured band gap."}}, "run_times": {"this_property": ["HSE06 single point with band energies, 2 runs (10 atoms): 13 s (16 k-points, bands at 2 k-points) and 32 s (25 k-points, bands at 4 k-points) on 16 vCPUs.", "HSE06+SOC single point with band energies (10 atoms, 16 k-points, bands at 2 k-points): 1.8 min on 16 vCPUs (AMD EPYC).", "Together these used 41 vCPU-minutes."]}}